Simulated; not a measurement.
{"formula": "BaCrSe2F", "space_group": "P2_1/m", "property": "Bader charges", "method": {"name": "r²SCAN, with Bader's analysis of the density", "program": "our DFT code", "known_error": "In our tests on over 100 crystals, our DFT code's and VASP's mean charges of an element differed by 0.01 e in the median, and by about 0.3 e at most, in perchlorates, where our DFT code's match a calculation with all the electrons."}, "notes": ["Sites are numbered by element in the order of the structure's list, and are given only where an element's atoms differ by 0.05 e or more.", "A Bader charge is not an oxidation state: in a salt it's usually smaller, and in an alloy it also counts how the atoms share the space.", "Our own script averages the atoms' charges, and gives any maximum of the density on a bond between two like atoms of a non-metal or metalloid to those atoms.", "The remaining notes are on the crystal's structure and ground state.", "r²SCAN can choose the wrong magnetic order, or give one to a crystal that really has none."], "caution": "The crystal's structure or ground state is in some doubt; see the notes after the results.", "structure": {"cell": {"a": 7.198, "b": 3.954, "c": 8.444, "beta": 106.55}, "sites": [["Ba", "2e", 0.1856, 0.25, 0.3118], ["Cr", "2e", 0.3298, 0.25, 0.8355], ["Se", "2e", 0.6629, 0.25, 0.3621], ["Se", "2e", 0.6896, 0.25, 0.9678], ["F", "2e", 0.0448, 0.25, 0.7544]], "relaxed_in": "r²SCAN", "starting_structure": "a calculated one from the Alexandria database"}, "values": {"mean_charges_e": {"Ba": 1.56, "Cr": 1.41, "Se": -1.07, "F": -0.82}, "charges_of_unlike_sites_e": {"Se1": -1.13, "Se2": -1.01}, "mean_basin_volumes_Å3": {"Ba": 26.1, "Cr": 10.6, "Se": 32.3, "F": 13.8}}, "ground_state": {"method": "r²SCAN", "program": "our DFT code", "energy_above_hull_meV_per_atom": 31, "magnetic_order": "ferromagnetic", "kind_of_order_is_decided_in_this_method": false}, "notes_on_the_results": {"notes": ["The remaining notes are on the crystal's structure and ground state.", "The magnetic order is undecided, since the lowest states are too close to rank with confidence.", "The gap depends on the order: in r²SCAN and on the same k-points, another state, with opposed spins and no net moment, has a gap that is 0.06 eV wider.", "Without a U, the gap in r²SCAN of a compound with moments on an open d shell can be several times too narrow."]}, "run_times": {"this_property": ["Our DFT code, r²SCAN single point with Bader charges (10 atoms, 168 k-points, spin-polarised): 28 s on 16 vCPUs (AMD EPYC)."]}}